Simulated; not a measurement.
{"material": "amorphous SiO₂/largely crystalline HfO₂ with an oxide layer of 75% Y and 25% P", "family": "dipole layers between amorphous silica and largely crystalline hafnia", "design": {"dopant": "P", "codopant": "Y", "share": 75}, "added_cations_1e14_per_cm2": {"P": 1.81, "Y": 5.44}, "method": "Learned potentials made this structure. NEP89 quenched the two films, and PET-MAD relaxed them, and then, with every mass set to 25 u, melted the middle of the stack at 5000 K, held it at 3200 K for 4.5 ps, cooled it to 1400 K in 9 ps and then to 100 K, and relaxed it. r²SCAN at 500 eV (PAW, Γ point, dipole correction) then relaxed it for up to 12 steps, towards 0.12 eV/Å. Atoms tagged 0 stayed where the potentials put them, and those tagged 2 moved as one body. The undoped stacks' and crystalline oxides' values were calculated beforehand in the DFT code, with the same PAW files. A threshold shift is the vacuum step of a blank, which is the same stack with a layer of HfO₂, less this stack's. In trials with P alone, no chain of bonds joined the silica to the hafnia in 3 of 16 cells. The shift of such a cell is that of two separate faces with the oxide between them, and not of a bonded gate stack.", "check_against_measurements": "This method missed its check: for six elements, differences between mean shifts were 0.32 V off, where 0.25 was allowed and predicting no change gives 0.44. That supports a large change's direction, and not its size. The other quantities are unchecked. No measured shift was compared for P. Measured with Y alone, in other stacks: −0.14 V for 0.1 nm of its oxide, and −0.22 V for 0.7 nm (Zheng et al., IEEE Transactions on Electron Devices, 2022).", "limits": "There is no silicon channel, gate metal or fixed charge, and the layer was put at the interface by hand. The potentials have no explicit long-range electrostatics. PET-MAD's energies favour large dipoles more than r²SCAN's do, so it probably exaggerates differences between layers. The slab's free faces can set its gap. The melt's height is fixed by an assumed volume for each oxide, which the added thickness mostly repeats.", "note": "This is one small glass. Its step scatters from glass to glass by 0.6 to 1.2 V, depending on the layer, so only the mean of many is a prediction. A state's shares are as the DFT code divides it among the atoms, and another division would give other shares.", "zero_of_the_shifts": "The blank only adds HfO₂ to HfO₂, which should shift nothing, yet its vacuum step lies 0.26 ± 0.05 V from that of the stack with no layer, for an unknown cause. So the zero of these shifts is unsure by about that much, and those from the blank were mostly more negative than the measured ones.", "threshold_shift_of_all_cells_V": {"mean": -0.339, "standard_error": 0.076, "cells": 128, "mean_from_the_stack_with_no_layer": -0.074}, "r2SCAN": {"vacuum_step_hafnia_less_silica_eV": -1.449, "slab_gap_eV": 4.22, "highest_filled_state_shares": {"O": 0.94, "Si": 0.04, "Hf": 0.0, "Y": 0.02, "P": 0.0}, "lowest_empty_state_shares": {"O": 0.43, "Si": 0.0, "Hf": 0.53, "Y": 0.04, "P": 0.0}, "threshold_shift_V": 0.565, "largest_force_left_eV_per_angstrom": 0.105, "dopants": {"P": {"effective_coordination_number": 3.96, "oxygen_bond_angstrom": 1.531, "share_of_its_oxygens_on_Si": 0.12, "share_of_its_oxygens_on_Hf": 0.38}, "Y": {"effective_coordination_number": 5.17, "oxygen_bond_angstrom": 2.243, "share_of_its_oxygens_on_Si": 0.21, "share_of_its_oxygens_on_Hf": 0.58}}, "Si_O_Si_bridges": 45, "oxygens_on_one_Si": 6, "O_O_bonds": 0}, "structure_from_the_learned_potentials": {"cell_angstrom": [10.5, 10.5, 30.0], "elements": "O Si O O O O Si O O O Si O O Si O O Si Si Si O O Si O O O Si Si O Si O O O Si O O Si Si O O Si O Si O Si O O O O Si Si O O Si O O Si O O Si O O O O O O O Si O O O Si O O O Hf O O O O O Hf O O Hf O O Hf O O O Hf O O O Hf O O O Hf O Hf O O O O O O O O O O O Hf O O Hf Hf Hf O O Hf O O Hf Hf Hf Hf Hf Hf Hf O O O Hf Hf Hf O O O O O O Hf O O Y O O Y O Y P O O Y P O Y O O O Y O O O O", "tags": "0100100010110011011101001011001101001001100010000001001000010111011011111122122211121122122121122121112221121222221121222221212221111111211112121111111111111111111111", "positions_angstrom": [[7.891, 5.193, 6.599], [9.332, 1.748, 10.627], [6.822, 0.282, 8.329], [1.609, 0.13, 8.28], [1.718, 1.668, 10.583], [0.536, 1.276, 6.158], [8.693, 3.921, 7.264], [8.406, 7.182, 8.301], [1.091, 1.532, 15.537], [0.491, 7.145, 8.193], [8.694, 4.612, 10.401], [7.824, 1.731, 10.107], [2.058, 3.404, 5.65], [9.74, 7.282, 9.239], [9.499, 6.078, 10.403], [6.853, 8.858, 10.364], [4.563, 2.6, 8.538], [2.019, 7.24, 11.812], [3.012, 4.703, 13.092], [7.126, 4.632, 10.954], [5.439, 8.671, 8.033], [9.879, 9.179, 11.532], [3.94, 5.146, 5.511], [1.858, 6.798, 5.92], [4.691, 5.418, 9.995], [4.308, 0.776, 6.209], [5.639, 5.296, 11.34], [0.738, 8.323, 12.022], [6.03, 9.64, 9.183], [7.02, 7.79, 6.126], [5.578, 9.132, 12.692], [3.637, 0.908, 12.176], [7.302, 1.797, 8.595], [9.766, 8.722, 9.983], [4.41, 7.724, 5.765], [0.564, 7.515, 6.597], [5.695, 8.197, 11.367], [9.622, 7.086, 5.969], [4.414, 2.258, 5.461], [2.313, 1.789, 12.069], [6.159, 1.372, 12.094], [1.221, 1.483, 9.082], [6.127, 2.892, 8.636], [3.434, 6.524, 6.247], [4.58, 4.765, 12.506], [3.928, 3.719, 7.584], [5.436, 10.142, 5.852], [4.317, 1.161, 7.801], [8.194, 6.815, 6.72], [3.628, 3.622, 5.995], [8.135, 2.38, 7.311], [1.911, 5.741, 12.466], [0.884, 2.815, 6.579], [3.536, 6.479, 7.857], [10.123, 1.46, 9.258], [1.424, 10.497, 6.658], [8.848, 4.271, 8.824], [2.868, 0.084, 5.921], [5.616, 8.594, 6.416], [9.472, 3.317, 11.168], [0.703, 9.109, 6.339], [6.129, 6.738, 11.893], [2.461, 3.262, 12.614], [4.969, 10.48, 10.091], [10.112, 3.799, 6.49], [4.254, 2.422, 10.154], [3.755, 6.682, 9.49], [1.507, 2.741, 8.095], [4.534, 7.932, 10.221], [8.792, 8.782, 12.636], [4.885, 1.206, 11.149], [2.295, 6.878, 10.223], [5.56, 7.023, 15.396], [4.591, 8.708, 19.211], [10.14, 0.658, 23.01], [8.392, 10.042, 22.723], [1.534, 3.8, 20.084], [6.64, 9.72, 24.535], [8.391, 7.318, 22.531], [8.388, 2.068, 22.524], [1.063, 7.287, 20.307], [3.153, 7.386, 16.33], [1.645, 6.399, 18.631], [4.889, 8.572, 24.112], [3.197, 4.442, 17.449], [2.891, 4.768, 14.726], [1.389, 8.574, 24.116], [1.388, 4.796, 22.726], [4.815, 9.585, 16.33], [4.889, 10.043, 22.72], [8.389, 3.319, 24.11], [4.444, 3.623, 19.824], [8.39, 4.793, 22.723], [7.434, 4.086, 16.86], [9.161, 4.251, 17.657], [3.141, 2.027, 24.479], [3.144, 7.278, 24.488], [10.296, 8.576, 19.654], [6.64, 5.907, 23.014], [6.182, 2.008, 18.694], [8.3, 5.841, 20.287], [4.89, 6.112, 18.666], [4.887, 4.795, 22.724], [6.636, 7.279, 24.483], [6.638, 2.027, 24.477], [3.165, 6.412, 20.84], [7.265, 7.696, 19.86], [4.886, 7.32, 22.528], [0.639, 4.168, 16.801], [4.887, 2.069, 22.523], [10.136, 2.026, 24.482], [1.389, 10.044, 22.723], [3.139, 0.658, 23.008], [1.386, 7.322, 22.533], [0.676, 6.686, 15.051], [8.283, 1.667, 19.676], [8.391, 8.572, 24.114], [2.342, 2.682, 16.779], [3.138, 9.72, 24.536], [1.386, 2.071, 22.526], [4.888, 3.319, 24.109], [10.141, 9.718, 24.539], [10.137, 7.276, 24.492], [1.391, 1.89, 20.269], [10.139, 5.909, 23.017], [8.657, 8.457, 18.452], [1.388, 3.322, 24.112], [6.641, 0.656, 23.008], [3.138, 5.91, 23.016], [2.947, 4.976, 19.399], [10.224, 5.994, 20.922], [7.552, 0.901, 15.351], [6.699, 0.94, 20.903], [4.962, 1.828, 20.41], [5.281, 7.24, 20.358], [4.733, 7.894, 17.394], [6.638, 4.468, 24.537], [6.441, 5.626, 20.977], [9.343, 2.225, 17.973], [10.05, 1.156, 20.626], [3.168, 0.969, 20.809], [10.139, 4.467, 24.539], [1.881, 5.812, 16.195], [3.137, 4.468, 24.539], [3.226, 7.888, 12.606], [5.967, 0.775, 16.811], [10.321, 10.234, 14.53], [2.366, 10.035, 14.664], [4.042, 8.605, 14.36], [1.204, 1.096, 13.055], [7.323, 10.442, 13.237], [1.187, 0.422, 14.444], [9.585, 0.394, 11.575], [8.371, 3.888, 19.622], [9.663, 8.016, 14.629], [7.012, 7.49, 15.637], [8.969, 6.209, 18.424], [5.484, 3.958, 17.718], [9.538, 8.89, 16.73], [6.91, 7.873, 17.181], [8.091, 10.467, 18.426], [9.361, 0.578, 16.494], [8.139, 6.519, 15.389], [4.32, 2.261, 16.589], [7.324, 8.768, 14.85], [1.907, 1.664, 18.343]]}, "structure_after_r2SCAN": {"cell_angstrom": [10.5, 10.5, 30.0], "elements": "O Si O O O O Si O O O Si O O Si O O Si Si Si O O Si O O O Si Si O Si O O O Si O O Si Si O O Si O Si O Si O O O O Si Si O O Si O O Si O O Si O O O O O O O Si O O O Si O O O Hf O O O O O Hf O O Hf O O Hf O O O Hf O O O Hf O O O Hf O Hf O O O O O O O O O O O Hf O O Hf Hf Hf O O Hf O O Hf Hf Hf Hf Hf Hf Hf O O O Hf Hf Hf O O O O O O Hf O O Y O O Y O Y P O O Y P O Y O O O Y O O O O", "tags": "0100100010110011011101001011001101001001100010000001001000010111011011111122122211121122122121122121112221121222221121222221212221111111211112121111111111111111111111", "positions_angstrom": [[7.891, 5.193, 6.599], [9.345, 1.769, 10.616], [6.822, 0.282, 8.329], [1.609, 0.13, 8.28], [1.757, 1.661, 10.558], [0.536, 1.276, 6.158], [8.693, 3.921, 7.264], [8.406, 7.182, 8.301], [1.155, 1.562, 15.459], [0.491, 7.145, 8.193], [8.72, 4.62, 10.396], [7.838, 1.75, 10.101], [2.058, 3.404, 5.65], [9.74, 7.282, 9.239], [9.519, 6.089, 10.404], [6.902, 8.866, 10.327], [4.563, 2.6, 8.538], [2.067, 7.272, 11.782], [3.066, 4.74, 13.055], [7.163, 4.627, 10.956], [5.439, 8.671, 8.033], [9.919, 9.197, 11.477], [3.94, 5.146, 5.511], [1.858, 6.798, 5.92], [4.743, 5.432, 9.978], [4.308, 0.776, 6.209], [5.69, 5.311, 11.322], [0.774, 8.346, 11.982], [6.03, 9.64, 9.183], [7.02, 7.79, 6.126], [5.665, 9.162, 12.638], [3.681, 0.932, 12.181], [7.302, 1.797, 8.595], [9.795, 8.743, 9.936], [4.41, 7.724, 5.765], [0.564, 7.515, 6.597], [5.761, 8.199, 11.338], [9.622, 7.086, 5.969], [4.414, 2.258, 5.461], [2.377, 1.834, 12.018], [6.196, 1.403, 12.078], [1.221, 1.483, 9.082], [6.127, 2.892, 8.636], [3.434, 6.524, 6.247], [4.634, 4.803, 12.49], [3.928, 3.719, 7.584], [5.436, 10.142, 5.852], [4.317, 1.161, 7.801], [8.194, 6.815, 6.72], [3.628, 3.622, 5.995], [8.135, 2.38, 7.311], [1.966, 5.781, 12.443], [0.884, 2.815, 6.579], [3.536, 6.479, 7.857], [10.128, 1.463, 9.251], [1.424, 10.497, 6.658], [8.848, 4.271, 8.824], [2.868, 0.084, 5.921], [5.616, 8.594, 6.416], [9.507, 3.33, 11.156], [0.703, 9.109, 6.339], [6.2, 6.748, 11.869], [2.521, 3.314, 12.532], [4.984, 10.481, 10.101], [10.112, 3.799, 6.49], [4.266, 2.424, 10.156], [3.795, 6.688, 9.478], [1.507, 2.741, 8.095], [4.587, 7.934, 10.21], [8.822, 8.758, 12.542], [4.921, 1.217, 11.145], [2.338, 6.903, 10.201], [5.686, 7.091, 15.322], [4.788, 8.799, 19.077], [10.408, 0.801, 22.818], [8.661, 10.185, 22.531], [1.756, 3.905, 19.938], [6.909, 9.863, 24.343], [8.659, 7.462, 22.339], [8.656, 2.212, 22.332], [1.321, 7.426, 20.128], [3.291, 7.505, 16.173], [1.877, 6.509, 18.451], [5.158, 8.716, 23.92], [3.36, 4.533, 17.306], [2.954, 4.767, 14.685], [1.657, 8.718, 23.924], [1.657, 4.939, 22.534], [4.952, 9.692, 16.184], [5.157, 10.186, 22.529], [8.657, 3.463, 23.918], [4.683, 3.744, 19.643], [8.658, 4.937, 22.532], [7.607, 4.134, 16.693], [9.332, 4.323, 17.478], [3.409, 2.17, 24.288], [3.412, 7.422, 24.296], [10.548, 8.688, 19.453], [6.908, 6.05, 22.823], [6.337, 2.085, 18.467], [8.551, 5.914, 20.114], [5.089, 6.214, 18.478], [5.156, 4.938, 22.532], [6.904, 7.422, 24.291], [6.907, 2.171, 24.286], [3.414, 6.513, 20.665], [7.5, 7.79, 19.718], [5.154, 7.463, 22.336], [0.806, 4.247, 16.686], [5.156, 2.212, 22.332], [10.404, 2.169, 24.291], [1.657, 10.187, 22.531], [3.407, 0.801, 22.817], [1.654, 7.465, 22.342], [0.774, 6.711, 14.976], [8.56, 1.762, 19.536], [8.659, 8.715, 23.922], [2.491, 2.812, 16.563], [3.406, 9.864, 24.344], [1.654, 2.214, 22.334], [5.156, 3.463, 23.918], [10.409, 9.862, 24.347], [10.405, 7.42, 24.3], [1.656, 1.996, 20.078], [10.407, 6.053, 22.826], [8.865, 8.556, 18.325], [1.656, 3.465, 23.92], [6.91, 0.8, 22.816], [3.406, 6.053, 22.824], [3.173, 5.064, 19.245], [10.482, 6.136, 20.73], [7.705, 0.97, 15.191], [6.955, 1.097, 20.715], [5.207, 1.951, 20.211], [5.52, 7.328, 20.179], [4.872, 8.0, 17.253], [6.907, 4.611, 24.346], [6.692, 5.718, 20.79], [9.55, 2.306, 17.803], [10.319, 1.261, 20.458], [3.428, 1.087, 20.621], [10.407, 4.61, 24.348], [2.01, 5.939, 16.148], [3.406, 4.611, 24.348], [3.27, 7.934, 12.56], [6.072, 0.921, 16.587], [10.395, 10.265, 14.4], [2.436, 10.095, 14.562], [4.129, 8.704, 14.271], [1.244, 1.18, 12.991], [7.437, 10.484, 13.151], [1.251, 0.469, 14.353], [9.597, 0.408, 11.557], [8.61, 3.958, 19.468], [9.774, 8.032, 14.507], [7.136, 7.567, 15.547], [9.172, 6.278, 18.253], [5.644, 4.063, 17.492], [9.676, 8.938, 16.573], [7.056, 7.975, 17.078], [8.343, 10.549, 18.327], [9.487, 0.638, 16.36], [8.241, 6.577, 15.286], [4.469, 2.406, 16.33], [7.437, 8.832, 14.75], [2.175, 1.788, 18.158]]}, "run_times": ["melt and quench of 2 cells with the learned potential PET-MAD, 64 runs (166 atoms): 2,109 to 5,119 s each on 4 vCPUs (AMD EPYC, Intel Xeon).", "r²SCAN relaxation, 128 runs (166 atoms): 110 to 1,414 s each on 16 vCPUs (AMD EPYC, Intel Xeon).", "HSE06 single point, 4 runs (166 atoms): 738 to 1,141 s each on 16 vCPUs (Intel Xeon)."]}